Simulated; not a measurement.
{"formula": "HoCuAl", "space_group": "P-62m", "property": "electric field gradients and quadrupole couplings", "method": {"name": "r²SCAN", "program": "our DFT code", "known_error": "In our tests on 74 crystals, 83 quadrupole couplings of various elements lay typically 10% from the measured ones, and within 25% four times in five, though small ones can be far off."}, "notes": ["The gradients are for atoms at rest. Vzz is the tensor's principal value of largest size. A coupling is the size of eQVzz/h, for the isotope's tabulated quadrupole moment Q (Stone, IAEA, INDC(NDS)-0833, 2021). A site's number counts its element's sites in the structure's order.", "In our tests on five metals of lanthanides with 4f in the core, each relaxed in both codes, our DFT code's and VASP's gradients at atoms other than the lanthanide and Pt differed by up to a quarter, and small ones and their asymmetries by more.", "Any hyperfine field from the 4f moments of Ho is left out.", "The remaining notes are on the crystal's structure and ground state.", "Ho is calculated as trivalent, with its 4f electrons held in the core, so their moment and levels are left out. Its PAW file is pslibrary's, regenerated with an added f projector that was set by agreement with VASP."], "caution": "Some of these results are doubtful; see the notes after them.", "values": {"sites": {"Ho": {"Vzz_1e21_V_per_m2": null}, "Cu1": {"Vzz_1e21_V_per_m2": -1.68, "asymmetry": 0.0, "Vzz_axis": "along c", "isotope": "63Cu", "quadrupole_coupling_size_MHz": 8.93, "highest_NQR_line_MHz": 4.47}, "Cu2": {"Vzz_1e21_V_per_m2": 3.87, "asymmetry": 0.0, "Vzz_axis": "along c", "isotope": "63Cu", "quadrupole_coupling_size_MHz": 20.6, "highest_NQR_line_MHz": 10.3}, "Al": {"Vzz_1e21_V_per_m2": 0.62, "asymmetry": 0.02, "isotope": "27Al", "quadrupole_coupling_size_MHz": 2.19, "highest_NQR_line_MHz": 0.657}}}, "structure": {"cell": {"a": 6.976, "c": 3.968}, "sites": [["Ho", "3f", 0.4153, 0, 0], ["Cu", "1a", 0, 0, 0], ["Cu", "2d", "1/3", "2/3", 0.5], ["Al", "3g", 0.7655, 0, 0.5]], "relaxed_in": "r²SCAN", "starting_structure": "a calculated one from the Materials Project"}, "ground_state": {"method": "r²SCAN", "program": "our DFT code", "energy_above_hull_meV_per_atom": 0, "magnetic_order_without_4f_moments": "none"}, "notes_on_the_results": {"notes": ["In 10²¹ V/m², Vzz comes out as +3.36 (asymmetry 0.61) at Ho. That isn't given as a value, since the 4f electrons are frozen as a round shell, which leaves out their own gradient.", "By Löwdin's projections, Cu1's d orbitals hold 9.67 electrons, and dxy + dx²−y² − (dxz + dyz)/2 − dz² is +0.03, with z along the axis of Vzz; Cu2's d orbitals hold 9.67 electrons, and dxy + dx²−y² − (dxz + dyz)/2 − dz² is +0.02, with z along the axis of Vzz. These counts move charge from anions to cations, so they compare only between sites with like neighbours, and to about 0.03 electron. A positive imbalance makes Vzz more positive, but uneven p orbitals, which aren't counted, often outweigh it.", "At Al, a coarser mesh of k-points may change the gradient by up to a quarter, or by 0.04 × 10²¹ V/m² where it is small.", "The remaining notes are on the crystal's structure and ground state.", "Learned potentials relaxed some other structures of this formula and put them higher, and DFT didn't calculate them, so one may still be lower."]}, "run_times": {"this_property": ["Our DFT code, r²SCAN single point with electric field gradients (9 atoms, 3,024 k-points): 22 s on 16 vCPUs (AMD EPYC).", "Our DFT code, r²SCAN single point with electric field gradients (9 atoms, 1,296 k-points): 47 s on 4 vCPUs (AMD EPYC).", "Our DFT code, r²SCAN single point (9 atoms, 588 k-points): 30 s on 4 vCPUs (AMD EPYC).", "Together these used 11 vCPU-minutes."]}}